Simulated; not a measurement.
{"formula": "CsDy(C2O4)(SO4)·H2O", "space_group": "P2_1/c", "property": "band gap", "method": {"name": "HSE06, without phonons or spin–orbit coupling", "program": "our DFT code", "known_error": "In our tests on crystals other than halides to which it gave 4 to 6 eV, HSE06 missed 14 measured band gaps by 0.4 eV on average, nearly always too narrow, and 28 edges of absorption by as much, either way."}, "notes": ["Real 4f levels can lie within the gap, and absorb light below it.", "The remaining notes are on the crystal's structure and ground state.", "Dy is calculated as trivalent, with its 4f electrons held in the core, so their moment and levels are left out. Its PAW file is pslibrary's, regenerated with an added f projector that was set by agreement with VASP."], "values": {"band_gap_eV": 5.26, "gap_type": "direct", "valence_top_at": "Γ", "conduction_bottom_at": "Γ", "least_direct_gap_eV": 5.26}, "structure": {"cell": {"a": 8.047, "b": 11.855, "c": 9.158, "beta": 107.4}, "sites": [["Cs", "4e", 0.0651, 0.1821, 0.0908], ["Dy", "4e", 0.3654, 0.594, 0.1723], ["H", "4e", 0.3294, 0.1346, 0.4333], ["H", "4e", 0.4234, 0.2501, 0.4435], ["C", "4e", 0.0409, 0.0481, 0.4663], ["C", "4e", 0.4291, 0.0459, 0.9785], ["S", "4e", 0.2883, 0.6195, 0.7825], ["O", "4e", 0.0594, 0.6105, 0.1312], ["O", "4e", 0.1377, 0.558, 0.6883], ["O", "4e", 0.2035, 0.0579, 0.519], ["O", "4e", 0.255, 0.6632, 0.9233], ["O", "4e", 0.3114, 0.0349, 0.855], ["O", "4e", 0.3286, 0.7165, 0.6968], ["O", "4e", 0.3929, 0.1826, 0.3801], ["O", "4e", 0.446, 0.1257, 0.0737], ["O", "4e", 0.4434, 0.5448, 0.8299]], "relaxed_in": "r²SCAN+rVV10", "starting_structure": "a measured one from the Crystallography Open Database"}, "ground_state": {"method": "r²SCAN+rVV10", "program": "our DFT code", "energy_above_hull_meV_per_atom": 11, "band_gap_eV": 3.9, "magnetic_order_without_4f_moments": "none"}, "run_times": {"this_property": ["Our DFT code, HSE06 single point with band energies (64 atoms, 8 k-points, bands at 4 k-points): 8.1 min on 32 vCPUs (Intel Xeon)."]}}